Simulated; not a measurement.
{"subject": "A step of wet etching: the Si–Si bond of Si(OH)F–Si on an edge of a ten-atom cage cut from silicon and capped with H, as on a (100) face, attacked in water by H₂O₂ with HF, as an oxidant, with 3 further water molecules", "context": "The cluster is a free molecule that stands for one site of silicon, with no lattice to hold it. The etchant is met in mixtures of HF and H₂O₂. Clusters and etchants are crossed systematically, so this needn't be a workable etch, and one step's rate isn't a film's etch rate.", "cluster_smiles": "O[Si:1]1(F)[SiH]2[SiH2][SiH]3[SiH2][SiH]([SiH2]2)[SiH2][SiH:2]1[SiH2]3", "etchant_smiles": "[OH:3][OH:4].F", "numbered_atoms": "1 is the centre, 2 leaves it, and 3 or an atom like it attacks, and parts from 4. Protons on N, O, S and halogens are free to move, so the names are of the starting forms.", "total_charge": 0, "method": {"search": "A learned potential (OrbMol-v2), with a correction for the solvent that we fitted to DFT, searched at random for the complexes, intermediates and saddles, with protons passing directly or by way of the other molecules. It kept only paths on which the named etchant breaks the named bond, though a water may bind the centre too, and which leave the cluster's other bonds whole. So an attack by another of the molecules, on another bond or on a capping group may be faster. Most of that search ran on a quicker network that we taught to copy the potential, which then refined the lowest. All structures are closed shells, so no path by way of radicals, or of the solid's own electrons and holes, was searched.", "structures_and_vibrations": "B3LYP-D4 in PySCF, in a C-PCM continuum of water with SMD's radii (but at least 2 Å for metals), then converged the lowest candidates, followed each saddle downhill to both its ends by relaxations in short steps, and gave the vibrations, by differences of its forces. Its basis is def2-SVP on H to F, and def2-TZVP on heavier atoms without the main groups' f functions, with diffuse functions on N, chalcogens and halogens. Every structure, vibration and energy here is from DFT or beyond. ", "energies": "Final energies are single points by PySCF, in the def2-TZVPD basis with density fitting, in SMD's continuum of water at 25 °C, with SMD18's radii for Br and I and at least 2 Å for each metal. Elements past Kr have def2's scalar-relativistic core potentials, and there is no other relativity, no spin–orbit coupling and no counterpoise correction. The second continuum is C-PCM, with 1.2 times the van der Waals radii (1.32 Å for H, and at least 2.4 Å for metals) and no surface tensions. The values in a vacuum are on the same structures. There most ions with two or more negative charges don't bind their last electrons, which only the basis holds in. CCSD(T) is a composite estimate of its basis limit in a vacuum, with ωB97M-V's solvation energy added: Hartree–Fock in quadruple zeta, MP2's correlation extrapolated from triple and quadruple zeta (both by PySCF), and Psi4's DLPNO-CCSD(T) less its local MP2 in triple zeta, with its normal cut-offs, but for a tight one on pairs and looser ones on triples. The bases are jun-cc-pV(n+d)Z for H, B to F and Al to Cl, cc-pwCVnZ for the d block, and aug-cc-pwCVnZ less its highest diffuse shell for the heavier p block, with core potentials from Cu on. The d block's outer cores and the heavier p block's d shells are correlated, and other cores are frozen. On 14 small reactions of ours, the local approximation was 0.014 eV (0.6% of their mean size) from canonical CCSD(T) on average, and at most 0.04 eV (3%), and bound every complex a little too weakly.", "charges_and_bond_orders": "Charges, Wiberg's bond orders (both in intrinsic atomic orbitals) and frontier levels are ωB97M-V's in SMD. Atoms are numbered by their lines in that point's own structure, and angles are in degrees.", "free_energies": "A free energy adds to each method's energy the zero-point and thermal terms of a rigid rotor and harmonic oscillator, with Grimme's free-rotor entropy for soft modes, at 1 mol/L. Each state is the lowest arrangement that was found for it, with no symmetry number or entropy of conformers, so values are for one bond. Changes of conformer and of hydrogen bonds, the moves of protons away from an intermediate's centre or within the reactants' and products' complexes, and a metal's uptake of water are all taken to be fast.", "barriers_and_rates": "The barrier is the largest rise in free energy along the path, from the separate reactants, their complex, or any intermediate that is reached before that rise's top. B3LYP-D4, with estimated thermal terms, judges which minima off the path are so reached. But where such a minimum seemed deep enough to raise the barrier, and its way in lay within about 30 kJ/mol of that top, ωB97M-V at 25 °C settles it for all methods. Every method's barrier is along the path that is lowest by ωB97M-V, which needn't be its own lowest. Rates are Eyring's, with no tunnelling or recrossing. The continuum is that of pure water at 25 °C at every temperature, which is a rough stand-in for a hot or concentrated bath, and its own entropy is counted in the energy. Bringing molecules together costs a gas's entropy here, so a barrier from the separate reactants probably grows too fast with temperature, by roughly 15 kJ/mol in 100 K, and these rates give no reliable activation energy."}, "known_errors": "These calculations missed their check against measurements, in every method. On 31 measured rates of molecules in water, ωB97M-V's barriers are 13 kJ/mol (17%) off on average, which is over a hundredfold in rate. It orders 49 of 53 clearly different pairs of molecules' rates rightly, but its differences are about as far off as the measured ones are large. Against 19 etch rates of Si, Ge and their compounds, each taken as one site's barrier, it's 27 kJ/mol (30%) off, and orders only 16 of 21 clear pairs rightly, so it doesn't predict selectivities. Its 22 activation energies are 30 kJ/mol (51%) too low on average. No molecule tested an oxidation, fluoride's attack on Si, or any bond of Si or Ge but Si–O, and nothing tested HfO₂, ZrO₂, a low-k film or any III–V compound but AlN. For Si–Si and Si–H bonds, ωB97M-V's barriers are 4 kJ/mol (5%) off on average against five etch rates of silicon, in baths with no oxidant. In our oxidations by peroxides, ωB97M-V is on average 14 kJ/mol (about 12% of the barrier) above CCSD(T) at 100 highest saddles whose O–O is over 1.7 Å, by up to 49, but on average level with it at 292 shorter ones. So a barrier with a long O–O is probably too high, and its choice between two mechanisms with unlike O–O lengths is unreliable. The products' complex is the lowest oxidised form that was found, which may lie further steps beyond the last saddle. In our own tests, three new searches in place of the one, with an earlier and less thorough way of following them up, moved 102 barriers by 4 kJ/mol (6%) on average, 13 of them by over 10, and by at most 26. Converging and vibrating the structures again in a triple-zeta basis on every atom moved 21 smaller cases' barriers by 1.2 kJ/mol (1.4%) on average, and by at most 4. The forces leave out the grid's response. Adding it, on a finer grid, moved 34 structures' free energies by 0.3 kJ/mol on average (0.4% of a typical barrier), and by at most 3.", "separate_reactants": {"about": "The zero of every level is the cluster alone at 1 mol/L, and the etchant together with its waters at 1 mol/L, each in the continuum. That leaves out the coming together of HF and H₂O₂ from a dilute bath, whose free energy is +10 kJ/mol by ωB97M-V at 1 mol/L, from three waters round each.", "cluster": {"centre": "Si2", "centre's_charge": 1.17, "centre's_neighbours": [{"atoms": "Si2–Si11", "group": "SiH(Si)(Si), which leaves", "length_ang": 2.345, "bond_order": 0.93, "charge": -0.03}, {"atoms": "Si2–O1", "group": "OH", "length_ang": 1.651, "bond_order": 0.8, "charge": -0.89, "hydrogen_bonds_accepted": 0, "angle_from_the_leaving_atom": 107}, {"atoms": "Si2–F3", "group": "F", "length_ang": 1.641, "bond_order": 0.6, "charge": -0.59, "hydrogen_bonds_accepted": 0, "angle_from_the_leaving_atom": 108}, {"atoms": "Si2–Si4", "group": "SiH(Si)(Si)", "length_ang": 2.351, "bond_order": 0.92, "charge": -0.05, "angle_from_the_leaving_atom": 113}], "highest_filled_eV": -9.118, "lowest_empty_eV": 0.292}, "etchant_with_its_waters": {"molecules": "H₂O₂ + HF + 3 H₂O", "highest_filled_eV": -10.851}}, "mechanism": "oxidation in several steps", "lowest_path_found": [{"point": "the reactants' complex", "molecules": "Si₁₀H₁₅OF + H₂O₂ + F⁻ + H₃O⁺ + 2 H₂O", "free_energy_at_25_C_kJ_per_mol": {"PBE0-D3(BJ)": 19.1, "r²SCAN-D4": 16.4, "LC-ωPBE-D3(BJ)": 25.1, "ωB97M-V in C-PCM": 32.6}, "energy_without_thermal_terms_by_ωB97M-V_kJ_per_mol": -30.1, "centre": "Si2", "centre's_charge": 1.13, "centre's_neighbours": [{"atoms": "Si2–Si11", "group": "SiH(Si)(Si), which leaves", "length_ang": 2.349, "bond_order": 0.92, "charge": -0.03}, {"atoms": "Si2–O1", "group": "OH", "length_ang": 1.643, "bond_order": 0.81, "charge": -0.87, "hydrogen_bonds_accepted": 1, "angle_from_the_leaving_atom": 112}, {"atoms": "Si2–F3", "group": "F", "length_ang": 1.657, "bond_order": 0.58, "charge": -0.57, "hydrogen_bonds_accepted": 1, "angle_from_the_leaving_atom": 107}, {"atoms": "Si2–Si4", "group": "SiH(Si)(Si)", "length_ang": 2.345, "bond_order": 0.94, "charge": -0.02, "angle_from_the_leaving_atom": 114}]}, {"point": "saddle 1", "what": "Between the two ends of its descents, Si2–O14 forms and H36 moves from O14 to F15.", "unstable_mode_per_cm": "110i", "that_mode_mostly_changes": ["Si2–O14"], "free_energy_at_25_C_kJ_per_mol": {"ωB97M-V": 51.8, "PBE0-D3(BJ)": 54.7, "r²SCAN-D4": 45.0, "LC-ωPBE-D3(BJ)": 52.0, "ωB97M-V in C-PCM": 59.9}, "energy_without_thermal_terms_by_ωB97M-V_kJ_per_mol": -9.3, "centre": "Si2", "centre's_charge": 1.11, "centre's_neighbours": [{"atoms": "Si2–Si11", "group": "SiH(Si)(Si), which leaves", "length_ang": 2.346, "bond_order": 0.92, "charge": -0.01}, {"atoms": "Si2–O1", "group": "OH", "length_ang": 1.682, "bond_order": 0.72, "charge": -0.84, "hydrogen_bonds_accepted": 1, "angle_from_the_leaving_atom": 118}, {"atoms": "Si2–F3", "group": "F", "length_ang": 1.693, "bond_order": 0.51, "charge": -0.6, "hydrogen_bonds_accepted": 1, "angle_from_the_leaving_atom": 100}, {"atoms": "Si2–Si4", "group": "SiH(Si)(Si)", "length_ang": 2.358, "bond_order": 0.91, "charge": -0.02, "angle_from_the_leaving_atom": 114}, {"atoms": "Si2–O14", "group": "OH(O)", "length_ang": 2.324, "bond_order": 0.21, "charge": -0.43, "hydrogen_bonds_accepted": 0, "angle_from_the_leaving_atom": 88}], "other_changing_bonds": [{"atoms": "O14–H36", "length_ang": 1.085, "bond_order": 0.56}, {"atoms": "F15–H36", "length_ang": 1.301, "bond_order": 0.28}], "other_imaginary_modes_counted_as_real_per_cm": ["24i"]}, {"point": "intermediate 1", "what": "an adduct", "molecules": "Si₁₀H₁₆O₃F⁻ + HF + H₃O⁺ + 2 H₂O", "free_energy_at_25_C_kJ_per_mol": {"ωB97M-V": 41.9, "PBE0-D3(BJ)": 45.8, "r²SCAN-D4": 34.7, "LC-ωPBE-D3(BJ)": 44.8, "ωB97M-V in C-PCM": 50.4}, "energy_without_thermal_terms_by_ωB97M-V_kJ_per_mol": -23.7, "centre": "Si2", "centre's_charge": 1.14, "centre's_neighbours": [{"atoms": "Si2–Si11", "group": "SiH(Si)(Si), which leaves", "length_ang": 2.352, "bond_order": 0.91, "charge": -0.01}, {"atoms": "Si2–O1", "group": "OH", "length_ang": 1.71, "bond_order": 0.68, "charge": -0.83, "hydrogen_bonds_accepted": 1, "angle_from_the_leaving_atom": 120}, {"atoms": "Si2–F3", "group": "F", "length_ang": 1.754, "bond_order": 0.44, "charge": -0.62, "hydrogen_bonds_accepted": 1, "angle_from_the_leaving_atom": 95}, {"atoms": "Si2–Si4", "group": "SiH(Si)(Si)", "length_ang": 2.375, "bond_order": 0.88, "charge": -0.04, "angle_from_the_leaving_atom": 113}, {"atoms": "Si2–O14", "group": "O(O)", "length_ang": 1.896, "bond_order": 0.44, "charge": -0.48, "hydrogen_bonds_accepted": 1, "angle_from_the_leaving_atom": 93}]}, {"point": "saddle 2", "what": "Between the two ends of its descents, Si11–O13 forms, Si2–Si11 breaks, O13–O14 breaks and H34 moves from O18 to O14.", "unstable_mode_per_cm": "172i", "that_mode_mostly_changes": ["O13–O14", "Si11–O13", "O14–H34"], "free_energy_at_25_C_kJ_per_mol": {"ωB97M-V": 63.3, "PBE0-D3(BJ)": 52.2, "r²SCAN-D4": 28.6, "LC-ωPBE-D3(BJ)": 75.4, "ωB97M-V in C-PCM": 72.1}, "energy_without_thermal_terms_by_ωB97M-V_kJ_per_mol": 7.4, "centre": "Si2", "centre's_charge": 1.28, "centre's_neighbours": [{"atoms": "Si2–Si11", "group": "SiH(Si)(Si), which leaves", "length_ang": 2.479, "bond_order": 0.68, "charge": -0.06}, {"atoms": "Si2–O1", "group": "OH", "length_ang": 1.701, "bond_order": 0.67, "charge": -0.86, "hydrogen_bonds_accepted": 1, "angle_from_the_leaving_atom": 90}, {"atoms": "Si2–F3", "group": "F", "length_ang": 1.733, "bond_order": 0.46, "charge": -0.62, "hydrogen_bonds_accepted": 1, "angle_from_the_leaving_atom": 164}, {"atoms": "Si2–Si4", "group": "SiH(Si)(Si)", "length_ang": 2.362, "bond_order": 0.86, "charge": -0.06, "angle_from_the_leaving_atom": 101}, {"atoms": "Si2–O13", "group": "O(O)", "length_ang": 1.718, "bond_order": 0.66, "charge": -0.55, "hydrogen_bonds_accepted": 0, "angle_from_the_leaving_atom": 74}], "other_changing_bonds": [{"atoms": "Si11–O13", "length_ang": 2.596, "bond_order": 0.1}, {"atoms": "O13–O14", "length_ang": 1.557, "bond_order": 0.87}, {"atoms": "O14–H34", "length_ang": 1.531, "bond_order": 0.18}, {"atoms": "O18–H34", "length_ang": 1.03, "bond_order": 0.65}]}, {"point": "the products' complex", "molecules": "Si₁₀H₁₅O₂F + HF + 4 H₂O", "free_energy_at_25_C_kJ_per_mol": {"ωB97M-V": -505.2, "PBE0-D3(BJ)": -486.9, "r²SCAN-D4": -501.3, "LC-ωPBE-D3(BJ)": -498.2, "ωB97M-V in C-PCM": -505.4}, "energy_without_thermal_terms_by_ωB97M-V_kJ_per_mol": -560.6, "centre": "Si2", "centre's_charge": 1.6, "centre's_neighbours": [{"atoms": "Si2–Si11", "group": "SiH(O)(Si)(Si), which leaves", "length_ang": 3.154, "bond_order": 0, "charge": 0.67}, {"atoms": "Si2–O1", "group": "OH", "length_ang": 1.624, "bond_order": 0.8, "charge": -0.89, "hydrogen_bonds_accepted": 1}, {"atoms": "Si2–F3", "group": "F", "length_ang": 1.623, "bond_order": 0.62, "charge": -0.58, "hydrogen_bonds_accepted": 0}, {"atoms": "Si2–Si4", "group": "SiH(Si)(Si)", "length_ang": 2.332, "bond_order": 0.9, "charge": -0.07}, {"atoms": "Si2–O13", "group": "O(Si)", "length_ang": 1.64, "bond_order": 0.71, "charge": -1.0, "hydrogen_bonds_accepted": 1}]}], "barrier": {"at_25_C_kJ_per_mol": {"ωB97M-V": 63.3, "PBE0-D3(BJ)": 54.7, "r²SCAN-D4": 45.0, "LC-ωPBE-D3(BJ)": 75.4, "ωB97M-V in C-PCM": 72.1}, "range_over_the_methods_kJ_per_mol": 30.4, "that_range_as_percent_of_ωB97M-V's_barrier": 48, "by_ωB97M-V_it_runs": "from the separate reactants to saddle 2", "its_parts_by_ωB97M-V_kJ_per_mol": {"energy_in_a_vacuum": -2.3, "the_continuum": 9.8, "zero_point_energy": -1.0, "thermal_enthalpy": -1.3, "minus_T_times_entropy": 58.1}, "the_same_rise_by_the_structures'_B3LYP-D4_kJ_per_mol": 63.2}, "rates": [{"celsius": 25, "barrier_by_ωB97M-V_kJ_per_mol": 63.3, "log10_of_the_rate_per_second_with_1_mol_per_L_of_etchant_with_its_parts_together": {"ωB97M-V": 1.7, "PBE0-D3(BJ)": 3.2, "r²SCAN-D4": 4.9, "LC-ωPBE-D3(BJ)": -0.4, "ωB97M-V in C-PCM": 0.2}}, {"celsius": 80, "barrier_by_ωB97M-V_kJ_per_mol": 74.7, "log10_of_the_rate_per_second_with_1_mol_per_L_of_etchant_with_its_parts_together": {"ωB97M-V": 1.8, "PBE0-D3(BJ)": 3.1, "r²SCAN-D4": 4.5, "LC-ωPBE-D3(BJ)": 0.0, "ωB97M-V in C-PCM": 0.5}}], "another_path": {"mechanism": "oxidation in several steps", "points": ["the reactants' complex", "saddle 1", "intermediate 1", {"point": "saddle 3", "what": "Between the two ends of its descents, H42 moves from O18 to O1.", "unstable_mode_per_cm": "346i", "that_mode_mostly_changes": ["O1–H42", "O18–H42"], "free_energy_at_25_C_kJ_per_mol": {"ωB97M-V": 45.0, "PBE0-D3(BJ)": 49.3, "r²SCAN-D4": 36.0, "LC-ωPBE-D3(BJ)": 47.3, "ωB97M-V in C-PCM": 52.0}, "energy_without_thermal_terms_by_ωB97M-V_kJ_per_mol": -6.8, "centre": "Si2", "centre's_charge": 1.15, "centre's_neighbours": [{"atoms": "Si2–Si11", "group": "SiH(Si)(Si), which leaves", "length_ang": 2.356, "bond_order": 0.9, "charge": -0.02}, {"atoms": "Si2–O1", "group": "OH", "length_ang": 1.712, "bond_order": 0.65, "charge": -0.78, "hydrogen_bonds_accepted": 1, "angle_from_the_leaving_atom": 122}, {"atoms": "Si2–F3", "group": "F", "length_ang": 1.76, "bond_order": 0.43, "charge": -0.62, "hydrogen_bonds_accepted": 1, "angle_from_the_leaving_atom": 92}, {"atoms": "Si2–Si4", "group": "SiH(Si)(Si)", "length_ang": 2.367, "bond_order": 0.88, "charge": -0.02, "angle_from_the_leaving_atom": 114}, {"atoms": "Si2–O14", "group": "O(O)", "length_ang": 1.868, "bond_order": 0.46, "charge": -0.49, "hydrogen_bonds_accepted": 1, "angle_from_the_leaving_atom": 93}], "other_changing_bonds": [{"atoms": "O1–H42", "length_ang": 1.256, "bond_order": 0.36}, {"atoms": "O18–H42", "length_ang": 1.161, "bond_order": 0.46}]}, {"point": "intermediate 2", "what": "an adduct", "molecules": "Si₁₀H₁₇O₃F + HF + 3 H₂O", "free_energy_at_25_C_kJ_per_mol": {"ωB97M-V": 39.0, "PBE0-D3(BJ)": 48.4, "r²SCAN-D4": 40.5, "LC-ωPBE-D3(BJ)": 42.0, "ωB97M-V in C-PCM": 42.0}, "energy_without_thermal_terms_by_ωB97M-V_kJ_per_mol": -18.7, "centre": "Si2", "centre's_charge": 1.11, "centre's_neighbours": [{"atoms": "Si2–Si11", "group": "SiH(Si)(Si), which leaves", "length_ang": 2.348, "bond_order": 0.92, "charge": -0.01}, {"atoms": "Si2–O1", "group": "OH₂", "length_ang": 1.995, "bond_order": 0.37, "charge": -0.72, "hydrogen_bonds_accepted": 0, "angle_from_the_leaving_atom": 92}, {"atoms": "Si2–F3", "group": "F", "length_ang": 1.655, "bond_order": 0.59, "charge": -0.59, "hydrogen_bonds_accepted": 0, "angle_from_the_leaving_atom": 117}, {"atoms": "Si2–Si4", "group": "SiH(Si)(Si)", "length_ang": 2.372, "bond_order": 0.89, "charge": -0.02, "angle_from_the_leaving_atom": 114}, {"atoms": "Si2–O14", "group": "O(O)", "length_ang": 1.786, "bond_order": 0.55, "charge": -0.53, "hydrogen_bonds_accepted": 1, "angle_from_the_leaving_atom": 99}]}, {"point": "saddle 4", "what": "Between the two ends of its descents, Si11–O13 forms, Si2–Si11 breaks, O13–O14 breaks, H19 moves from O1 to O16, H36 moves from F15 to O17, H37 moves from O16 to F15 and H39 moves from O17 to O14.", "unstable_mode_per_cm": "382i", "that_mode_mostly_changes": ["O13–O14", "Si11–O13"], "free_energy_at_25_C_kJ_per_mol": {"ωB97M-V": 73.6, "PBE0-D3(BJ)": 58.9, "r²SCAN-D4": 29.1, "LC-ωPBE-D3(BJ)": 88.0, "ωB97M-V in C-PCM": 79.0}, "energy_without_thermal_terms_by_ωB97M-V_kJ_per_mol": 25.9, "centre": "Si2", "centre's_charge": 1.28, "centre's_neighbours": [{"atoms": "Si2–Si11", "group": "SiH(Si)(Si), which leaves", "length_ang": 2.492, "bond_order": 0.66, "charge": -0.03}, {"atoms": "Si2–O1", "group": "OH₂", "length_ang": 1.747, "bond_order": 0.56, "charge": -0.74, "hydrogen_bonds_accepted": 0, "angle_from_the_leaving_atom": 92}, {"atoms": "Si2–F3", "group": "F", "length_ang": 1.707, "bond_order": 0.48, "charge": -0.62, "hydrogen_bonds_accepted": 0, "angle_from_the_leaving_atom": 164}, {"atoms": "Si2–Si4", "group": "SiH(Si)(Si)", "length_ang": 2.362, "bond_order": 0.88, "charge": -0.05, "angle_from_the_leaving_atom": 102}, {"atoms": "Si2–O13", "group": "O(O)", "length_ang": 1.694, "bond_order": 0.71, "charge": -0.56, "hydrogen_bonds_accepted": 0, "angle_from_the_leaving_atom": 71}], "other_changing_bonds": [{"atoms": "O1–H19", "length_ang": 1.061, "bond_order": 0.58}, {"atoms": "Si11–O13", "length_ang": 2.525, "bond_order": 0.14}, {"atoms": "O13–O14", "length_ang": 1.614, "bond_order": 0.81}, {"atoms": "F15–H36", "length_ang": 1.041, "bond_order": 0.52}, {"atoms": "O16–H19", "length_ang": 1.419, "bond_order": 0.25}, {"atoms": "O17–H36", "length_ang": 1.351, "bond_order": 0.3}]}, "the products' complex"], "barrier_at_25_C_kJ_per_mol": {"ωB97M-V": 73.6, "PBE0-D3(BJ)": 58.9, "r²SCAN-D4": 45.0, "LC-ωPBE-D3(BJ)": 88.0, "ωB97M-V in C-PCM": 79.0}}, "net_reaction": {"about": "That bond's reaction with the neutral reagent, between separate molecules in the continuum with no explicit water, each at 1 mol/L but for water, which is pure. The path's own products may differ from these, as by taking up water. Against eight measured equilibria, ωB97M-V's net reactions are 28 kJ/mol (109%) too favourable for the four in which HF replaces a borate's OH, and 6 (47%) off on average for the rest.", "smiles": "OO + O[Si]1(F)[SiH]2[SiH2][SiH]3[SiH2][SiH]([SiH2]2)[SiH2][SiH]1[SiH2]3 >> O + O[Si]1(F)O[SiH]2[SiH2][SiH]3[SiH2][SiH]([SiH2]2)[SiH2][SiH]1[SiH2]3", "free_energy_at_25_C_kJ_per_mol": {"ωB97M-V": -516.9, "PBE0-D3(BJ)": -491.8, "r²SCAN-D4": -508.2, "LC-ωPBE-D3(BJ)": -505.8, "CCSD(T)": -524.1, "ωB97M-V in C-PCM": -519.0}, "energy_without_thermal_terms_by_ωB97M-V_kJ_per_mol": -532.4}, "starts_in_the_search": 8349, "series": ["A bond on an edge of a ten-atom cage cut from silicon and capped with H, as on a (100) face, in which what changes is the centre's groups", "Si(OH)F–Si on an edge of a ten-atom cage cut from silicon and capped with H, as on a (100) face with each etchant"], "structures_ang": {"the separate cluster": ["O 1.305 3.374 -0.833", "Si 0.378 2.084 -1.282", "F -0.307 2.451 -2.728", "Si 1.627 0.115 -1.586", "Si 2.592 -0.420 0.487", "Si 0.909 -0.690 2.102", "Si -0.546 -2.404 1.425", "Si -1.532 -1.852 -0.633", "Si 0.149 -1.584 -2.251", "Si -2.754 0.138 -0.391", "Si -1.330 1.868 0.309", "Si -0.308 1.303 2.346", "H 2.168 3.522 -1.252", "H 2.679 0.344 -2.618", "H 3.526 0.664 0.897", "H 3.372 -1.682 0.364", "H 1.534 -1.048 3.409", "H 0.208 -3.681 1.294", "H -1.606 -2.597 2.453", "H -2.453 -2.946 -1.059", "H -0.456 -1.234 -3.565", "H 0.896 -2.862 -2.410", "H -3.392 0.508 -1.685", "H -3.831 -0.058 0.618", "H -2.070 3.157 0.424", "H -1.351 1.124 3.393", "H 0.595 2.406 2.774"], "the reactants' complex": ["O -1.743 -0.092 -0.425", "Si -0.378 0.207 0.439", "F -0.640 1.622 1.261", "Si 1.374 0.527 -1.087", "Si 1.589 -1.506 -2.243", "Si 2.035 -3.240 -0.723", "Si 4.023 -2.758 0.430", "Si 3.795 -0.743 1.613", "Si 3.340 0.998 0.104", "Si 2.043 -0.943 3.163", "Si 0.046 -1.457 2.041", "Si 0.284 -3.454 0.829", "O -3.868 1.261 -2.527", "O -2.432 1.317 -2.619", "F -4.430 2.327 -0.159", "O -2.470 3.537 0.377", "O -4.070 -0.143 0.748", "O -1.484 3.794 -1.977", "H -2.626 -0.198 0.059", "H 1.019 1.636 -2.017", "H 2.704 -1.410 -3.224", "H 0.333 -1.785 -2.991", "H 2.187 -4.521 -1.472", "H 5.151 -2.649 -0.535", "H 4.333 -3.863 1.380", "H 5.061 -0.441 2.341", "H 4.472 1.142 -0.851", "H 3.186 2.285 0.838", "H 1.880 0.329 3.919", "H 2.358 -2.024 4.137", "H -1.103 -1.543 2.988", "H 0.585 -4.576 1.760", "H -0.991 -3.764 0.126", "H -4.072 1.728 -1.672", "H -2.131 0.736 -1.868", "H -3.408 2.963 0.156", "H -2.050 3.727 -0.540", "H -1.850 2.927 0.828", "H -4.009 -0.160 1.716", "H -4.305 0.789 0.513", "H -1.909 4.485 -2.510", "H -1.828 2.934 -2.329"], "saddle 1": ["O 2.202 0.912 1.355", "Si 1.137 0.043 0.387", "F 1.500 -1.426 1.147", "Si -1.193 -0.076 0.727", "Si -2.435 1.075 -0.899", "Si -1.722 0.446 -3.045", "Si -2.164 -1.844 -3.315", "Si -0.982 -3.072 -1.700", "Si -1.674 -2.360 0.432", "Si 1.311 -2.722 -2.081", "Si 1.809 -0.443 -1.807", "Si 0.576 0.801 -3.364", "O 1.807 2.960 -0.510", "O 0.600 2.182 -0.346", "F -0.463 3.354 1.440", "O 1.575 0.938 3.903", "O -0.362 2.517 3.839", "O 0.772 -1.525 3.909", "H 1.920 0.973 2.956", "H -1.576 0.344 2.103", "H -2.371 2.550 -0.734", "H -3.864 0.672 -0.758", "H -2.486 1.221 -4.067", "H -1.759 -2.285 -4.679", "H -3.627 -2.091 -3.173", "H -1.292 -4.523 -1.858", "H -3.144 -2.588 0.534", "H -1.019 -3.181 1.487", "H 2.128 -3.545 -1.148", "H 1.628 -3.162 -3.469", "H 3.273 -0.207 -1.975", "H 0.914 2.249 -3.271", "H 0.935 0.353 -4.740", "H 1.832 3.104 -1.474", "H 1.033 -1.767 3.000", "H 0.104 2.723 0.454", "H 0.748 1.600 3.921", "H 1.241 -0.019 4.018", "H -0.408 2.868 2.892", "H -0.214 3.291 4.405", "H 1.264 -2.129 4.488", "H 2.446 1.791 1.015"], "intermediate 1": ["O 2.247 0.960 1.431", "Si 1.118 0.284 0.340", "F 1.429 -1.266 1.099", "Si -1.216 0.016 0.688", "Si -2.456 1.113 -0.974", "Si -1.732 0.401 -3.092", "Si -2.149 -1.902 -3.286", "Si -0.954 -3.057 -1.627", "Si -1.677 -2.276 0.468", "Si 1.337 -2.690 -1.995", "Si 1.820 -0.402 -1.798", "Si 0.567 0.763 -3.405", "O 1.824 2.806 -0.656", "O 0.659 2.029 -0.244", "F -0.372 3.471 1.390", "O 1.583 0.815 3.919", "O -0.366 2.466 3.938", "O 0.779 -1.615 3.742", "H 1.925 0.899 2.960", "H -1.649 0.478 2.039", "H -2.350 2.593 -0.868", "H -3.902 0.765 -0.850", "H -2.491 1.129 -4.152", "H -1.738 -2.381 -4.637", "H -3.608 -2.165 -3.141", "H -1.248 -4.516 -1.740", "H -3.147 -2.515 0.556", "H -1.039 -3.065 1.557", "H 2.147 -3.484 -1.030", "H 1.668 -3.185 -3.362", "H 3.277 -0.178 -2.032", "H 0.857 2.226 -3.323", "H 0.934 0.330 -4.783", "H 1.617 2.996 -1.591", "H 1.013 -1.703 2.793", "H 0.061 2.860 0.688", "H 0.786 1.467 3.981", "H 1.234 -0.148 3.976", "H -0.390 2.857 3.035", "H -0.220 3.212 4.540", "H 1.328 -2.265 4.208", "H 2.495 1.879 1.237"], "saddle 2": ["O -0.056 -2.080 1.390", "Si -0.171 -1.458 -0.189", "F -0.114 -3.047 -0.878", "Si -2.349 -1.076 -1.019", "Si -3.830 -0.353 0.653", "Si -3.187 1.734 1.502", "Si -3.207 3.291 -0.255", "Si -1.685 2.643 -1.921", "Si -2.302 0.530 -2.732", "Si 0.452 2.503 -0.967", "Si 0.431 0.800 0.640", "Si -1.012 1.523 2.349", "O 1.224 -0.984 -1.072", "O 1.857 -1.960 -2.107", "F 3.733 -3.333 1.334", "O 2.273 -2.052 2.685", "O 4.331 0.358 -0.019", "O 4.081 -2.052 -0.853", "H 3.075 -2.741 1.952", "H -2.932 -2.322 -1.605", "H -3.870 -1.355 1.757", "H -5.208 -0.265 0.089", "H -4.140 2.167 2.567", "H -4.581 3.388 -0.826", "H -2.843 4.642 0.260", "H -1.714 3.637 -3.034", "H -3.650 0.620 -3.364", "H -1.347 0.105 -3.795", "H 0.805 3.828 -0.377", "H 1.455 2.217 -2.032", "H 1.792 0.788 1.279", "H -1.025 0.547 3.476", "H -0.574 2.833 2.916", "H 3.204 -2.091 -1.391", "H 1.308 -2.762 -1.962", "H 3.493 0.620 0.402", "H 2.589 -1.134 2.742", "H 1.383 -2.012 2.230", "H 4.461 0.997 -0.740", "H 3.954 -2.600 -0.017", "H 4.196 -1.076 -0.546", "H -0.303 -3.016 1.475"], "the products' complex": ["O -2.423 1.080 0.230", "Si -1.536 -0.273 0.358", "F -2.597 -1.489 0.190", "Si -0.339 -0.471 2.349", "Si 1.731 0.588 2.007", "Si 3.226 -0.645 0.671", "Si 3.317 -2.882 1.380", "Si 1.176 -3.839 1.262", "Si -0.143 -2.749 2.866", "Si 0.293 -3.658 -0.909", "Si 0.440 -1.477 -1.785", "Si 2.639 -0.681 -1.602", "O -0.526 -0.399 -0.928", "O -1.505 3.289 1.268", "F -2.207 5.201 -0.500", "O -3.965 1.927 -1.908", "O -2.091 3.788 -2.393", "O 0.104 2.343 -1.851", "H -2.074 1.947 0.623", "H -1.099 0.241 3.414", "H 1.480 1.927 1.404", "H 2.375 0.799 3.334", "H 4.574 -0.023 0.815", "H 4.269 -3.629 0.512", "H 3.806 -2.964 2.784", "H 1.254 -5.287 1.613", "H -1.504 -3.347 2.939", "H 0.506 -2.899 4.198", "H -1.112 -4.147 -0.940", "H 1.107 -4.515 -1.817", "H -0.048 -1.463 -3.189", "H 2.756 0.672 -2.213", "H 3.553 -1.609 -2.323", "H -0.536 3.251 1.284", "H -1.726 4.044 0.673", "H -3.480 1.522 -1.152", "H -2.826 3.119 -2.303", "H -4.021 1.228 -2.577", "H -1.256 3.258 -2.266", "H -2.165 4.572 -1.379", "H -0.166 1.448 -1.572", "H 0.738 2.200 -2.570"], "saddle 3": ["O 0.983 0.674 2.379", "Si 0.295 0.238 0.873", "F 0.984 -1.366 1.100", "Si -1.873 -0.675 0.612", "Si -3.134 0.591 -0.908", "Si -1.954 0.804 -2.929", "Si -1.633 -1.340 -3.830", "Si -0.364 -2.635 -2.337", "Si -1.573 -2.804 -0.328", "Si 1.730 -1.594 -2.097", "Si 1.464 0.537 -1.151", "Si 0.146 1.808 -2.620", "O 0.426 3.012 0.749", "O -0.530 1.911 0.768", "F -2.150 2.764 2.351", "O 0.168 2.697 3.885", "O 3.493 -2.105 1.792", "O 2.852 -0.316 3.546", "H 0.667 1.480 2.887", "H -2.600 -0.788 1.912", "H -3.464 1.936 -0.363", "H -4.425 -0.094 -1.205", "H -2.753 1.627 -3.885", "H -0.930 -1.237 -5.141", "H -2.953 -1.986 -4.078", "H -0.178 -3.999 -2.916", "H -2.893 -3.422 -0.651", "H -0.881 -3.719 0.621", "H 2.633 -2.438 -1.266", "H 2.343 -1.503 -3.454", "H 2.802 1.178 -0.984", "H -0.044 3.193 -2.095", "H 0.809 1.942 -3.949", "H 0.194 3.456 -0.087", "H 2.640 -1.957 1.329", "H -1.505 2.381 1.667", "H -0.742 2.859 3.565", "H 0.063 2.379 4.795", "H 4.179 -1.825 1.165", "H 3.220 -1.040 2.930", "H 2.549 -0.757 4.358", "H 1.936 0.134 2.993"], "intermediate 2": ["O 1.365 -1.536 0.691", "Si 0.953 0.416 0.707", "F 2.175 0.490 1.821", "Si -1.323 -0.156 1.048", "Si -2.653 1.532 0.106", "Si -2.081 1.817 -2.154", "Si -2.519 -0.197 -3.281", "Si -1.205 -1.917 -2.367", "Si -1.793 -2.145 -0.104", "Si 1.050 -1.343 -2.690", "Si 1.545 0.650 -1.553", "Si 0.188 2.350 -2.437", "O 1.590 3.037 0.922", "O 0.475 2.100 1.061", "F 0.508 0.019 4.671", "O 0.800 -2.296 3.158", "O -0.019 2.201 3.735", "O 3.881 -1.976 0.020", "H 1.180 -1.920 1.600", "H -1.658 -0.312 2.492", "H -2.518 2.814 0.849", "H -4.090 1.135 0.162", "H -2.916 2.903 -2.748", "H -2.213 -0.043 -4.731", "H -3.964 -0.541 -3.157", "H -1.498 -3.191 -3.088", "H -3.259 -2.415 -0.046", "H -1.103 -3.311 0.511", "H 1.942 -2.449 -2.246", "H 1.269 -1.156 -4.153", "H 2.985 0.994 -1.730", "H 0.485 3.653 -1.777", "H 0.458 2.521 -3.893", "H 1.199 3.708 0.333", "H 0.275 0.919 4.261", "H 0.124 2.227 2.752", "H 0.667 -1.492 3.703", "H -0.037 -2.782 3.215", "H -0.957 2.412 3.868", "H 4.431 -2.365 0.718", "H 3.937 -2.601 -0.721", "H 2.322 -1.752 0.475"], "saddle 4": ["O -1.379 -0.579 -1.460", "Si 0.063 -1.105 -0.627", "F 0.334 -2.314 -1.802", "Si 1.920 0.150 -1.373", "Si 1.237 2.317 -1.957", "Si 0.525 3.485 -0.056", "Si 2.304 3.600 1.473", "Si 2.963 1.439 2.114", "Si 3.649 0.262 0.208", "Si 1.144 0.291 3.044", "Si -0.570 0.101 1.459", "Si -1.238 2.297 0.926", "O -0.066 -2.231 0.633", "O 0.208 -3.796 0.351", "F -3.776 -2.752 1.098", "O -3.677 -0.631 -0.529", "O -2.328 -4.561 0.504", "O -1.417 -0.406 -3.998", "H -2.356 -0.572 -1.044", "H 2.482 -0.485 -2.603", "H 2.370 3.037 -2.605", "H 0.133 2.232 -2.956", "H 0.097 4.865 -0.431", "H 3.458 4.318 0.862", "H 1.880 4.373 2.675", "H 4.091 1.528 3.087", "H 4.073 -1.116 0.588", "H 4.823 0.934 -0.416", "H 0.666 1.024 4.253", "H 1.598 -1.055 3.496", "H -1.751 -0.493 2.155", "H -1.683 3.018 2.155", "H -2.399 2.274 -0.009", "H -0.994 -1.160 -4.441", "H 0.414 -3.761 -0.605", "H -3.131 -3.532 0.855", "H -3.743 -1.389 0.101", "H -3.899 0.164 -0.019", "H -1.360 -4.300 0.462", "H -2.387 -5.279 1.154", "H -1.405 -0.557 -2.489", "H -0.872 0.364 -4.235"]}, "run_times": ["search by a learned potential (OrbMol-v2) plus a model of solvation (42 atoms): 1,077 s on 32 vCPUs (AMD EPYC).", "convergence of saddles, with the descents to their ends, by B3LYP-D4 in C-PCM water, in PySCF, 6 runs (42 atoms): 1,177 to 4,805 s each on 32 vCPUs (AMD EPYC).", "relaxation of the lowest candidates by B3LYP-D4 in C-PCM water, in PySCF, 5 runs (42 atoms): 1,260 to 2,263 s each on 32 vCPUs (AMD EPYC, Intel Xeon).", "vibrations by B3LYP-D4 in C-PCM water, in PySCF, 32 runs (27 to 42 atoms): 934 to 2,635 s each on 32 vCPUs (AMD EPYC, Intel Xeon).", "def2-TZVPD single points in PySCF, in four functionals in SMD water, and in ωB97M-V also in C-PCM and a vacuum, 13 runs (42 atoms): 1,169 to 3,169 s each on 16 vCPUs (AMD EPYC, Intel Xeon).", "search by a learned potential (OrbMol-v2) plus a model of solvation, 3 runs (15 to 28 atoms): 46 to 381 s each on 16 vCPUs (AMD EPYC, Intel Xeon).", "relaxation of the lowest candidates by B3LYP-D4 in C-PCM water, in PySCF, 2 runs (27 to 28 atoms): 264 to 697 s each on 16 vCPUs (AMD EPYC).", "relaxation of the lowest candidates by B3LYP-D4 in C-PCM water, in PySCF, 3 runs (3 to 15 atoms): 17 to 128 s each on 4 vCPUs (AMD EPYC).", "vibrations by B3LYP-D4 in C-PCM water, in PySCF, 3 runs (3 to 15 atoms): 7 to 336 s each on 4 vCPUs (AMD EPYC).", "search by a learned potential (OrbMol-v2) plus a model of solvation, 2 runs (3 to 4 atoms): 10 to 60 s each on 4 vCPUs (AMD EPYC).", "def2-TZVPD single points in PySCF, in four functionals in SMD water, and in ωB97M-V also in C-PCM and a vacuum, 2 runs (27 to 28 atoms): 542 to 687 s each on 8 vCPUs (AMD EPYC, Intel Xeon).", "def2-TZVPD single points in PySCF, in four functionals in SMD water, and in ωB97M-V also in C-PCM and a vacuum, 3 runs (3 to 15 atoms): 18 to 166 s each on 4 vCPUs (AMD EPYC)."]}